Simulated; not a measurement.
{"formula": "BaPd2Ag3", "space_group": "P6/mmm", "property": "orbital make-up of the electronic states", "method": {"name": "r²SCAN, with Löwdin's projections of the states", "program": "our DFT code", "known_error": "In our tests on 61 crystals, our DFT code and VASP agreed within 0.05 eV on a centre and 1 point on a share nine times in ten, but another choice of orbitals often changes a share by 10 to 60% of itself, and typically moves a centre by 0.1 eV, or by 0.3 for an early metal's d and 0.7 for a metal's p."}, "notes": ["Our DFT code projects the states on free atoms' orbitals, made orthogonal by Löwdin's method, and our own script averages over energy, so counts and shares are approximate.", "A shell's centre is the mean energy of the middle 80% of its filled states, over all its element's atoms, and its marks are the means around their 10% and 90% points. Its count includes its share of the bonds, so a formally empty shell has one too.", "Energies are from the Fermi level, and states are counted down to −12 eV, or −17 for Ba 5p. A shell may have gaps between its marks, so its centre is a mean and needn't be a level. Weight in a distant band can pull a mark far out, and the centre too.", "Densities of states are of both spins, and are converged to about 5%, except beside narrow peaks and in dips. Those at the Fermi level are averaged over about 0.1 eV, so beside a steep edge they take in its tail.", "The empty d shell of Ba is projected on for the shares, and not for the counts.", "The d shell of Ba is wide enough to take in part of the neighbours' states, so its weight at the Fermi level can be too high.", "These states are calculated without spin–orbit coupling, which would split Ba 5p."], "caution": "Some of these results are doubtful; see the notes after them.", "structure": {"cell": {"a": 5.672, "c": 4.527}, "sites": [["Ba", "1a", 0, 0, 0], ["Pd", "2c", "1/3", "2/3", 0], ["Ag", "3g", 0.5, 0, 0.5]], "relaxed_in": "r²SCAN", "starting_structure": "a calculated one from the Open Quantum Materials Database"}, "values": {"filled_shells": {"Ba 5p": {"electrons_per_atom": 6.0, "centre_eV": -13.54, "lower_mark_eV": -13.7, "upper_mark_eV": -13.1}, "Pd 4d": {"electrons_per_atom": 9.6, "centre_eV": -2.16, "lower_mark_eV": -4.0, "upper_mark_eV": -1.3}, "Ag 4d": {"electrons_per_atom": 9.9, "centre_eV": -4.75, "lower_mark_eV": -5.7, "upper_mark_eV": -3.3}}, "states_at_the_fermi_level_per_eV_per_atom": 0.28, "mean_states_per_eV_per_atom_in_ranges_from_the_fermi_level": {"−1.5 to 0 eV": 0.54, "−0.3 to 0 eV": 0.28, "0 to 0.3 eV": 0.29, "0 to 1.5 eV": 0.37}, "shares_at_the_fermi_level_percent": {"Ba 5d": 19, "Pd 4d": 16, "Ag 4d": 6, "the rest": 59}, "states_at_the_fermi_level_per_eV_per_atom_of_its_element": {"Ba 5d": 0.32, "Pd 4d": 0.14, "Ag 4d": 0.036}}, "ground_state": {"method": "r²SCAN", "program": "our DFT code", "energy_above_hull_meV_per_atom": 13, "magnetic_order": "none"}, "notes_on_the_results": {"notes": ["Within 1.5 eV of the Fermi level the density of states, per eV and atom and averaged over about 0.1 eV, is highest (1.37) at the lower end of that range. Within 1.5 eV of the Fermi level it is lowest (0.21) at +0.60 eV.", "The rest of the states lies in shells that aren't named, such as most elements' outer s, or in no orbital, as between the atoms. At the Fermi level it is so large that the named shells are a poor description. Most metals' empty p shells aren't projected on, so their neighbours' counts and shares take in part of that weight."]}, "run_times": {"this_property": ["Our DFT code, r²SCAN single point with density of states, 2 runs (6 atoms, 392 k-points, 2,940-point k-mesh for the density of states): 22 to 36 s each on 4 vCPUs (AMD EPYC).", "Of these, the runs added for the analysis of the shells (methods run: r²SCAN) used 88 vCPU-seconds.", "Of these, the runs added for the analysis of the Fermi level (methods run: r²SCAN) used 2.4 vCPU-minutes.", "A calculation may also rest on runs that weren't added for it."]}}